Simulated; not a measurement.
{"series": "Ni(C2H4)Cl*, on the clean faces of conductors", "what_changes": "the face", "about": "These values are gathered from the members' own records, and the series may have further members that aren't given here. A pair of members is compared in the methods that have both. The methods disagree on it if two put it in opposite orders, each by more than any stated margin, and it's otherwise too close to tell if one is within that margin. Signs are counted likewise. A percentage is null where the mean size is within the margin. Agreement between methods doesn't show that they're right.", "quantities": [{"quantity": "the energy of Ni(solid) + 2 CH4(g) + HCl(g) → Ni(C2H4)Cl* + 2.5 H2(g), in eV", "methods_and_checks": ["Plane-wave PAW DFT. rev-vdW-DF2 made the structures and vibrations, from starts that learned potentials proposed, and r²SCAN+rVV10, optB88-vdW and RPBE are single points on those structures. optB88-vdW is close kin to rev-vdW-DF2, so their agreement shows little, and RPBE has no dispersion, so it binds large fragments too weakly. A star marks what is adsorbed. Each fragment is alone in its cell on a clean face, where a film that grows is crowded and rough. Energies are electronic, with no zero-point energy unless they say so. Against 9 binding energies of H, O and small molecules on Ru, Rh and Ir, derived from measurements, the mean absolute error was 0.33 eV (29% of the mean size) in rev-vdW-DF2, 0.49 (43%) in r²SCAN+rVV10, 0.33 (29%) in optB88-vdW and 0.29 (25%) in RPBE. In rev-vdW-DF2, all of them were too strong. RPBE's error is mostly that of NH₃ and two alkanes, which it binds too weakly or not at all. In rev-vdW-DF2, 7 differences between them of over 0.2 eV (0.61 on average) were 25% off, and 100% had the right sign. So rev-vdW-DF2 missed our pass mark (0.2 eV and 25%, with differences under 50% off and 85% right in sign). Trends between faces are barely tested. No measured case had a halogen, a precursor or a large ligand, or was on Mo or a compound. In all 26 whole reactions that were checked against tabulated enthalpies (of metal halides, carbonyls and RuO₄), all four methods put the way from the gaseous precursor to the film too far uphill, by a mean 1.6 to 1.9 eV a molecule (47% to 57% of the mean size). Their spread doesn't show this error, and how it's shared among the steps is unknown."], "members": [{"member": "Ni(111)", "rev-vdW-DF2": 0.68, "r²SCAN+rVV10": 0.6, "optB88-vdW": 0.59, "RPBE": 1.72}, {"member": "NiAl(100)", "rev-vdW-DF2": -1.43, "r²SCAN+rVV10": -1.38, "optB88-vdW": -1.59, "RPBE": -0.47}, {"member": "NiAl(110)", "rev-vdW-DF2": 0.67, "r²SCAN+rVV10": 0.84, "optB88-vdW": 0.54, "RPBE": 1.5}, {"member": "Ni₂Al₃(10-11)", "rev-vdW-DF2": -1.11, "r²SCAN+rVV10": -1.03, "optB88-vdW": -1.29, "RPBE": -0.33}], "agreement": {"margin": 0.05, "all methods but RPBE": {"on_each_member's_sign": {"agree": 4, "disagree": 0}, "on_each_pair's_order": {"agree": 5, "disagree": 0, "too_close_to_tell": 1}}, "all methods": {"on_each_member's_sign": {"agree": 4, "disagree": 0}, "on_each_pair's_order": {"agree": 5, "disagree": 1}}, "r²SCAN+rVV10 against rev-vdW-DF2": {"on_each_member's_sign": {"agree": 4, "disagree": 0}, "on_each_pair's_order": {"agree": 5, "disagree": 0, "too_close_to_tell": 1}, "mean_difference": 0.055, "mean_absolute_difference_as_percent_of_the_mean_size": 9.8, "mean_absolute_difference_in_changes_between_members_as_percent_of_their_mean_size": 9.6}, "optB88-vdW against rev-vdW-DF2": {"on_each_member's_sign": {"agree": 4, "disagree": 0}, "on_each_pair's_order": {"agree": 5, "disagree": 0, "too_close_to_tell": 1}, "mean_difference": -0.14, "mean_absolute_difference_as_percent_of_the_mean_size": 14.4, "mean_absolute_difference_in_changes_between_members_as_percent_of_their_mean_size": 3.7}, "RPBE against rev-vdW-DF2": {"on_each_member's_sign": {"agree": 4, "disagree": 0}, "on_each_pair's_order": {"agree": 5, "disagree": 0, "too_close_to_tell": 1}, "mean_difference": 0.902, "mean_absolute_difference_as_percent_of_the_mean_size": 92.8, "mean_absolute_difference_in_changes_between_members_as_percent_of_their_mean_size": 11.2}}}]}